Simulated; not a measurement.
{"formula": "C4HF3N2O", "space_group": "P2_1/c", "property": "Bader charges", "method": {"name": "r²SCAN+rVV10, with Bader's analysis of the density", "program": "our DFT code", "known_error": "In our tests on over 100 crystals, our DFT code's and VASP's mean charges of an element differed by 0.01 e in the median, and by about 0.3 e at most, in perchlorates, where our DFT code's match a calculation with all the electrons."}, "notes": ["Sites are numbered by element in the order of the structure's list, and are given only where an element's atoms differ by 0.05 e or more.", "A Bader charge is not an oxidation state: in a salt it's usually smaller, and in an alloy it also counts how the atoms share the space.", "Our own script averages the atoms' charges, and gives any maximum of the density on a bond between two like atoms of a non-metal or metalloid to those atoms.", "The remaining notes are on the crystal's structure and ground state.", "In a crystal of molecules, the gap in r²SCAN+rVV10 was typically 35 to 45% narrower than by G₀W₀ in our tests."], "structure": {"cell": {"a": 10.381, "b": 4.783, "c": 9.694, "beta": 99.47}, "sites": [["C", "4e", 0.1572, 0.0526, 0.4476], ["C", "4e", 0.2003, 0.2197, 0.5582], ["C", "4e", 0.2387, 0.6712, 0.9219], ["C", "4e", 0.326, 0.1733, 0.6434], ["H", "4e", 0.4793, 0.6101, 0.163], ["O", "4e", 0.3693, 0.1779, 0.2449], ["N", "4e", 0.3498, 0.726, 0.9962], ["N", "4e", 0.3909, 0.5538, 0.1033], ["F", "4e", 0.0424, 0.0898, 0.3672], ["F", "4e", 0.1279, 0.0726, 0.093], ["F", "4e", 0.1946, 0.6576, 0.3169]], "relaxed_in": "r²SCAN+rVV10", "starting_structure": "a measured one from the Crystallography Open Database"}, "values": {"mean_charges_e": {"C": 1.05, "H": 0.55, "O": -1.24, "N": -0.77, "F": -0.67}, "charges_of_unlike_sites_e": {"C1": 0.67, "C2": 0.64, "C3": 1.37, "C4": 1.53, "N1": -0.73, "N2": -0.81}, "mean_basin_volumes_Å3": {"C": 6.5, "H": 2.2, "O": 17.7, "N": 13.9, "F": 14.8}}, "ground_state": {"method": "r²SCAN+rVV10", "program": "our DFT code", "energy_above_hull_meV_per_atom": 325, "magnetic_order": "none"}, "notes_on_the_results": {"notes": ["The remaining notes are on the crystal's structure and ground state.", "Its volume ends 5% smaller than in the measured structure from which it began. The calculation leaves out thermal and zero-point expansion."]}, "run_times": {"this_property": ["Our DFT code, r²SCAN+rVV10 single point with Bader charges (44 atoms, 80 k-points): 38 s on 16 vCPUs (Intel Xeon)."]}}